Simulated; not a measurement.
{"formula": "Ba2Ag3Te4", "space_group": "Cmce", "property": "plasma frequency and Fermi velocity", "method": {"name": "r²SCAN+rVV10", "program": "The DFT code and BoltzTraP2 26.3.1", "known_error": "In our tests on 28 metals, its plasma frequencies missed the measured ones by 13% in the median and were mostly too high, most of all in the magnets Fe and FeSn, at 1.7 and 2.6 times the measured."}, "notes": ["BoltzTraP2 interpolated the bands from 192 irreducible k-points. The sums over the Fermi surface are at 300 K, without spin–orbit coupling. The plasma frequency is Drude's, unscreened. All electrons are taken to have one mean free path λ, which isn't calculated. Correlations that make electrons heavier are left out."], "caution": "Some of these results are doubtful; see the notes after them.", "structure": {"cell": {"a": 6.878, "b": 16.783, "c": 9.07}, "sites": [["Ag", "4a", 0, 0, 0], ["Ag", "8e", 0.25, 0.2119, 0.25], ["Ba", "8f", 0, 0.1203, 0.5683], ["Te", "8e", 0.25, 0.0439, 0.25], ["Te", "8f", 0, 0.1901, 0.9233]], "relaxed_in": "r²SCAN+rVV10", "starting_structure": "a calculated one from the Alexandria database"}, "values": {"plasma_frequency_eV": 2.78, "rms_fermi_velocity_1e5_m_per_s": 11.5, "resistivity_times_mean_free_path_1e-16_ohm_m2": 73.2, "lowest_plasma_frequency_eV": 0.16, "highest_plasma_frequency_eV": 4.77, "resistivity_times_mean_free_path_along_best_axis_1e-16_ohm_m2": 24.7, "resistivity_times_mean_free_path_along_worst_axis_1e-16_ohm_m2": null}, "ground_state": {"method": "r²SCAN+rVV10", "program": "dft", "energy_above_hull_meV_per_atom": 25, "magnetic_order": "none"}, "notes_on_the_results": {"notes": ["The plasma frequency is 4.77 eV along a, 0.55 along c and 0.16 along b, with a root mean square of 2.78. On their own k-mesh, these sums have 0.065 states per eV and atom at the Fermi level.", "The resistivity times λ is 24.7 × 10⁻¹⁶ Ω m² along a, 1900 along c and 21000 along b, with a harmonic mean of 73.2. A product of over 999 isn't given as a value, since it is only rough, and the k-mesh's noise can make it far too low.", "A plasma frequency under 0.2 eV may be mostly the k-mesh's noise.", "Its free electrons move almost only along one direction. Such a metal often opens a gap by a Peierls distortion, which needs a larger cell or less symmetry than the relaxation allows."]}, "run_times": {"this_property": ["r²SCAN+rVV10 single point with band energies, 5 runs (18 atoms, 96 k-points): from 26 s (bands at 37 k-points) to 2.2 min (bands at 320 k-points) on 16 vCPUs (Intel Xeon), summing to 6.2 min.", "BoltzTraP2, band interpolation and Boltzmann transport, 3 runs (18 atoms, 2 bands): from 2 s (37 irreducible k-points) to 4 s (192 irreducible k-points) on 4 vCPUs (Intel Xeon), summing to 8 s.", "Together these used 1.7 vCPU-hours."]}}